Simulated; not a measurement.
{"formula": "Cu2InAlS4", "space_group": "I-42m", "property": "self-trapping of a carrier as a small polaron", "of": {"carrier": "electron"}, "method": {"name": "r²SCAN supercell at one k-point, searched from several distortions in PBEsol, with the carrier's self-interaction avoided by taking its energy from an orbital of the distorted, neutral cell and its forces from a run with a twentieth of it, and corrected for the cell's size", "program": "VASP 6.6.1, with our DFT code for the permittivities, and pydefect 0.10.1 for the correction", "known_error": "In 34 cases in oxides and halides, of which only three were free holes, it agreed with measurement on whether a carrier traps itself."}, "notes": ["A starting distortion around a single atom was calculated for In, and for no other element.", "The remaining notes are on the crystal's structure and ground state.", "r²SCAN puts Cu's and Ag's filled d levels too high, so such a compound's gap is typically 0.6 to 1.1 eV too narrow, and can close."], "structure": {"cell": {"a": 5.416, "c": 10.739}, "sites": [["Cu", "4d", 0, 0.5, 0.25], ["In", "2a", 0, 0, 0], ["Al", "2b", 0, 0, 0.5], ["S", "8i", 0.2325, 0.2325, 0.3689]], "relaxed_in": "r²SCAN", "starting_structure": "a calculated one from the Alexandria database"}, "values": {"trapping_energy_eV": 0.0}, "ground_state": {"method": "r²SCAN", "program": "our DFT code", "energy_above_hull_meV_per_atom": 4, "magnetic_order": "none"}, "notes_on_the_results": {"notes": ["The supercell has 48 atoms, and its images lie 10.1 Å apart. In that cell, at one mean-value k-point, away from Γ, VASP relaxed one starting distortion with PBEsol, and then with r²SCAN the lowest that stayed localised. In r²SCAN, at that k-point, the undistorted cell's lowest empty orbital is 49% on In and 43% on S, counting only what lies within spheres about the atoms, which would miss much of it if it is s-like.", "No self-trapped electron was found. Held on a single In (one with 4 S neighbours), it costs 0.49 eV more than a free electron at the conduction-band bottom, and is on the verge of spreading out. So the trapping energy is given as 0. A large polaron, wider than the cell, isn't ruled out."]}, "run_times": {"this_property": ["Our DFT code, r²SCAN single point (8 atoms, 75 k-points): 8 s on 4 vCPUs (AMD EPYC).", "Our DFT code, r²SCAN DFPT Γ-point phonons, permittivity and Born charges with their ground state (8 atoms, 147 k-points, 9×9×9 k-mesh for the density and further k-points of its own for the field's response): 49 s on 16 vCPUs (AMD EPYC).", "pydefect, finite-size charge corrections, 2 runs: 3 s each on 4 vCPUs (AMD EPYC)."]}}